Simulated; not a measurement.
{"formula": "KCuThS3", "space_group": "Cmcm", "property": "band gap", "method": {"name": "HSE06, without phonons or spin–orbit coupling, but for the values that name the coupling", "program": "dft", "known_error": "In our tests on 80 compounds of Cu or Ag, HSE06 missed the measured gap by 0.35 eV on average, and was usually too narrow."}, "notes": ["The change that spin–orbit coupling makes to the gap is from HSE06 made self-consistent with it.", "Coordinates of k are in the reciprocal axes of the conventional cell."], "structure": {"cell": {"a": 4.085, "b": 13.931, "c": 10.594}, "sites": [["K", "4c", 0, 0.256, 0.25], ["Cu", "4c", 0, 0.5314, 0.25], ["Th", "4a", 0, 0, 0], ["S", "4c", 0, 0.936, 0.25], ["S", "8f", 0, 0.3747, 0.5701]], "relaxed_in": "r²SCAN", "starting_structure": "a measured one from the Crystallography Open Database"}, "values": {"band_gap_eV": 2.99, "gap_type": "indirect", "valence_top_at": "Γ", "conduction_bottom_at": "zone-boundary point k = (0, 1, 0)", "least_direct_gap_eV": 3.03, "least_direct_gap_at": "zone-boundary point k = (0, 1, 0)", "band_gap_with_spin_orbit_eV": 2.98, "least_direct_gap_with_spin_orbit_eV": 3.02}, "measured": ["The measured optical gap is 2.95 eV, at an unstated temperature, by optical spectroscopy, taken here to be of the form with space group Cmcm (Selby et al., Inorganic Chemistry, 2005).", "A measured optical gap includes the effect of vibrations, which usually narrow it, by as much as 1 eV in the widest gaps. The exciton's binding lowers it too, and only some calculations include that. It can lie above a calculated one where the gap is indirect or forbidden, or where it is read from a Tauc plot, which depends on the kind of transition that is assumed."], "ground_state": {"method": "r²SCAN", "program": "dft", "energy_above_hull_meV_per_atom": 0, "band_gap_eV": 2.26, "band_gap_with_spin_orbit_eV": 2.24, "magnetic_order": "none"}, "run_times": {"this_property": ["HSE06 single point, 2 runs (12 atoms): 14 s (12 k-points) and 21 s (48 k-points) on 16 vCPUs.", "HSE06+SOC single point (12 atoms, 12 k-points): 49 s on 16 vCPUs (AMD EPYC).", "Together these used 22 vCPU-minutes."]}}